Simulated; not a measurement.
{"film": "amorphous In₂O₃", "defect": "two H in an oxygen vacancy", "method": "Plane-wave PAW DFT in VASP 6.6.1, with the potentials In_d, Ga_d_GW, Zn, O and H, at 450 eV, in a periodic amorphous cell of about 72 metal atoms, made self-consistent at the one k-point (¼, ¼, ¼). Each run begins with a rough one in PBEsol, which in a charged cell gives a BRMIX warning, as it starts from neutral atoms. Every run is a single point at a structure that r²SCAN relaxed in our DFT code, in a cell that a learned potential had quenched. A defect's structure is a minimum from a search about one site. It needn't be the lowest there, nor its charge the stable one. The cell has one defect for about 100 O, and a uniform background cancels any charge. Its O are matched to the perfect film's by the least movement, which also names any vacant site, and a distance from the defect is from the nearest of that site and its H. r²SCAN and LAK are meta-GGAs, and HSE06 is a screened hybrid. A shift is a core electron's binding energy, as XPS sees it, less its element's mean in the perfect cell. An initial-state shift has no hole, and is that of the depth of r²SCAN's 1s level, for the metals too. A shift with the hole comes from the cost in total energy of taking an electron from one atom's O 1s, In 3d, Ga 2p or Zn 2p shell and out of the cell, while the valence electrons relax, without spin, and the atoms and the other core electrons are held. That cost less the 1s level's depth is set against its mean over eight O, or two atoms of that metal, drawn at random from the perfect cell, and the difference is added to the initial-state shift. A defect's cell is aligned with the perfect one on the levels of the half of the atoms that lie furthest from the defect. The atoms described are any hydroxyl's O, the nearest metal to any H on metal and, where electrons are trapped, the nearby metal or pair of metals whose spheres gain most s electrons in r²SCAN. Beside an H, those must also match the metals that hold the electrons in our DFT code. If that leaves no O or no metal, the most changed one is added, which is that within 4 Å whose 1s level the defect moves most, up or down. In, Ga and Zn count as bonded to O within 2.65, 2.35 and 2.5 Å, and to H within 2.45, 2.2 and 2.25, and H to O within 1.3.", "film's_making": "The film is modelled by 7 cubic, periodic and stoichiometric cells of 180 atoms, with no surface and no hydrogen of their own. A learned potential cooled each from a melt, at 30 K/ps from 1,900 to 700 K, at no pressure. Most compositions were cooled more slowly, but those like this one then tend to crystallise. 5 more of this film's cells were dropped for beginning to crystallise. r²SCAN relaxed the cells to zero pressure, though a cube keeps a shear stress of about 1 GPa, and aged them: it put a vacancy (neutral, and +2) or a proton at each O, or a hydride beside each metal atom, relaxed, undid that and relaxed again, and kept any form that was over 0.04 eV lower with no O–O or metal–metal bond. A wider search can still find lower ones. A sputtered or ALD film isn't made so, and its structure may differ.", "known_errors": "An initial-state shift can have the wrong sign beside a defect: in our first 450 or so defects, r²SCAN's hole added 0.4 to 1.0 eV at a hydroxyl, and took 0.3 to 1.0 eV from a metal with trapped electrons, 0.2 ± 0.1 from a hydride's metal and 0.1 ± 0.2 from an O beside a vacancy. Beside a charged defect that was alone, with no free carriers, the shifts would be roughly 0.2 eV higher for each positive charge and lower for each negative one, which can be 100% of them, and that isn't added. The few drawn atoms leave the zero of the shifts with a hole unsure by about 0.04 eV, or 8% of a shift of 0.5 eV. In five defects' cells, a cutoff of 600 eV or four k-points moved r²SCAN's shifts by at most 0.01 eV, or 2% of their mean size. Between gases, such shifts were within about 5% of those of PySCF with all electrons, though each metal had only two or three gases. No larger cell was tried, and no second code has repeated a film.", "lab_check": "Against hydroxyls' measured O 1s shifts in eight crystalline hydroxides and oxyhydroxides, r²SCAN's were 14% (0.16 eV) off on average, mostly too small, which passes our bar of 25%. LAK's and HSE06's were 12% off. In amorphous InGaZnO₄, ZnGa₂O₄ and ZnAl₂O₄, seven separations of O 1s from a metal's line, less the same in that metal's own oxide, were 92% (0.23 eV) off in r²SCAN, which misses that bar, though the sources themselves scatter by 0.1 to 0.3 eV. The shifts of metal–metal bonds in GaSe and InSe had the right sign and were 33% too small, but are too few for a test. No shift at a vacancy or a hydride was checked.", "series": "XPS shifts: pairs of H in oxygen vacancies in amorphous In₂O₃", "cell": {"name": "cell 5, site 174", "atoms_with_no_defect": "In72 O108", "side_Å": 13.43, "film's_density_g/cm³": 6.77}, "charge": "+2", "hydrogen_is": "one H on metal and a hydroxyl", "metals_about_the_vacant_site_in_the_perfect_film": "In3", "atoms_within_4_Å_of_the_defect_or_described_below,_by_their_numbers_in_this_cell,_xyz_in_Å": "the vacant site: -0.44 0.15 -0.17; H 179: 0.00 0.00 0.00; H 180: -1.96 -1.70 -1.29; O 108: -1.19 -2.30 -1.14; O 92: -3.32 -0.51 -1.49; In 60: 0.28 -1.78 0.55; In 41: 1.39 1.46 -0.32; O 121: -1.86 1.33 1.05; In 67: -1.72 0.74 -2.17; O 131: -0.13 2.07 -1.70; In 40: -2.00 -4.18 -0.16; O 146: 2.62 0.14 0.89; O 133: 1.66 -2.02 -1.02; O 74: 0.29 -1.14 2.58; In 17: -4.65 -2.42 -1.96; In 55: 0.51 -2.21 -2.71; O 84: -3.37 -4.22 -1.72; O 91: -0.27 -0.29 -3.41; In 57: -1.38 3.16 -0.02; O 174: -0.89 -2.88 -4.09; In 54: -1.23 0.79 2.90; O 93: 2.39 0.67 -2.10; O 120: 0.62 3.13 0.76; O 149: -3.80 -2.56 -3.90; O 178: -3.09 -3.43 1.35; In 22: -3.76 0.81 0.32; In 9: -2.36 -4.19 -3.64; O 111: -0.14 -3.80 0.75; O 163: -2.97 2.32 -1.25; In 24: 2.00 0.06 3.04; In 37: 3.44 -0.94 -0.98; O 171: -2.68 0.78 -4.03; O 73: 0.60 1.64 3.55", "atoms": [{"line": "O 1s of atom 108", "is": "a hydroxyl's O", "neighbours_(and_how_many_O_each_metal_has)": "In at 2.27 Å (5 O), In at 2.30 Å (4 O), In at 2.31 Å (5 O); H at 0.985 Å", "from_the_defect_Å": 0.99, "in_the_perfect_film": "In at 2.13 Å (5 O), In at 2.14 Å (6 O), In at 2.26 Å (5 O)", "moved_from_there_Å": 0.27, "initial-state_shift_in_r²SCAN_eV": 0.9, "of_which_the_change_from_the_perfect_film_eV": 1.52, "shift_with_the_hole_eV": {"r²SCAN": 1.57, "LAK": 1.72, "HSE06": 1.57}}, {"line": "In 3d of atom 60", "is": "the nearest metal to an H on metal", "neighbours": "O at 2.08, 2.10, 2.14 and 2.30 Å; H at 1.88 Å; nearest metal In at 3.29 Å", "from_the_defect_Å": 1.88, "in_the_perfect_film": "O at 2.07, 2.09, 2.11, 2.22 and 2.26 Å; nearest metal In at 3.18 Å", "moved_from_there_Å": 0.21, "initial-state_shift_in_r²SCAN_eV": 0.52, "of_which_the_change_from_the_perfect_film_eV": 0.65, "shift_with_the_hole_eV": {"r²SCAN": 0.37, "LAK": 0.35, "HSE06": 0.41}}], "other_atoms_within_4_Å": {"columns": "the atom (and its neighbours), its distance from the defect in Å, its initial-state shift in r²SCAN, and the change in that from the perfect film, in eV", "rows": ["O 92 (In4) 1.82 0.46 0.29", "In 41 (5 O and 1 H, was 6 O) 2.04 0.20 0.40", "O 121 (In3) 2.21 0.14 0.19", "In 67 (5 O, was 6 O) 2.45 0.67 0.43", "O 131 (In5) 2.48 0.45 0.53", "In 40 (5 O) 2.73 -0.10 0.34", "O 146 (In4) 2.77 0.26 0.11", "O 133 (In3) 2.80 -0.05 0.36", "O 74 (In4) 2.84 0.51 0.14", "In 17 (6 O) 2.86 0.19 0.13", "In 55 (5 O, was 6 O) 2.89 0.31 0.47", "O 84 (In4) 2.91 0.41 0.14", "O 91 (In4) 3.06 0.60 0.39", "In 57 (6 O) 3.16 0.07 0.00", "O 174 (In4) 3.22 0.31 0.17", "In 54 (5 O) 3.23 0.38 0.05", "O 93 (In4) 3.25 -0.03 0.21", "O 120 (In3) 3.28 0.03 -0.01", "O 149 (In3) 3.30 -0.08 0.06", "O 178 (In3) 3.36 -0.45 0.08", "In 22 (6 O, was 5 O) 3.42 -0.25 0.00", "In 9 (6 O, was 5 O) 3.44 0.24 0.05", "O 111 (In3) 3.45 0.08 0.28", "O 163 (In4) 3.51 0.31 0.18", "In 24 (6 O) 3.64 0.16 0.05", "In 37 (6 O) 3.70 -0.36 0.13", "O 171 (In4) 3.76 0.52 0.27", "O 73 (In4) 3.96 0.29 0.11"]}, "initial-state_shifts_in_r²SCAN_of_the_cell's_106_O_other_than_a_hydroxyl's": {"mean_change_from_the_perfect_film_of_the_17_within_4_Å_eV": 0.21, "greatest_eV": {"here": 0.77, "at_the_same_sites_in_the_perfect_film": 0.71}, "number_over_+0.8_eV": {"here": 0, "at_the_same_sites_in_the_perfect_film": 0}}, "rough_addition_to_the_shifts_beside_the_defect_if_it_were_alone,_with_no_background_or_free_carriers,_as_a_point_charge_in_the_film's_calculated_static_permittivity_eV": 0.32, "mean_seconds_for_one_hole_on_16_vCPUs,_with_the_last_two_starting_from_r²SCAN's_orbitals": {"the start in PBEsol": 249, "r²SCAN": 412, "LAK": 618, "HSE06": 2547}, "run_times": ["r²SCAN ground state, with core levels and field gradients, in VASP, 2 runs (180 to 181 atoms): 554 to 911 s each on 16 vCPUs (AMD EPYC).", "single points with a core hole in r²SCAN, then LAK, then HSE06, in VASP, 2 runs (181 atoms): 2,974 to 4,680 s each on 16 vCPUs (AMD EPYC, Intel Xeon).", "LAK ground state, with core levels and field gradients, in VASP (181 atoms): 826 s on 16 vCPUs (AMD EPYC).", "HSE06 ground state, with core levels and field gradients, in VASP (181 atoms): 2,593 s on 16 vCPUs (Intel Xeon)."]}